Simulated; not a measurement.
{"formula": "Ca2Pd3O8", "space_group": "R-3m", "property": "Seebeck coefficient against doping and temperature", "of": {"carriers": "holes"}, "method": {"name": "Boltzmann equation at a constant relaxation time, on HSE06's bands with spin–orbit coupling", "program": "The DFT code and BoltzTraP2 26.3.1", "known_error": "In our only tests with gaps over 1 eV in r²SCAN, on three oxides and TiCoSb, whose gaps reach 2.2 eV, it fell short of all 14 measured coefficients, typically by a third. Our tests had bands that were fitted to HSE06's levels at fewer k-points."}, "notes": ["Each mass is that of one parabolic band with as many holes and the same conductivity or Seebeck coefficient.", "The values without an axis are for grains of all orientations side by side.", "While one sign of carrier conducts, the coefficient depends on how the relaxation time changes with energy, and not on its length. The second set of values has scattering in proportion to the density of states, which in doped crystals missed measurements by more, nearly always falling short, and sometimes had the wrong sign.", "Doping only moves the Fermi level in the static crystal's bands, which is crude at 10²¹ per cm³. Phonon drag and polarons are left out, and whether the crystal can be so doped or so heated isn't calculated.", "The remaining notes are on the crystal's structure and ground state.", "In our tests on compounds of Rh, Ir, Pd, Pt or Au with oxygen or a halogen, the gap in r²SCAN was typically 30 to 50% narrower than HSE06's, which may itself be too wide."], "caution": "Some of these results are doubtful; see the notes after them.", "structure": {"cell": {"a": 6.118, "c": 15.475}, "sites": [["Ca", "6c", 0, 0, 0.3531], ["Pd", "9d", 0.5, 0, 0.5], ["O", "6c", 0, 0, 0.103], ["O", "18h", 0.1499, 0.8501, 0.2375]], "relaxed_in": "r²SCAN", "starting_structure": "a guess, made by putting other elements into another crystal's structure, and relaxing or resizing it with learned potentials"}, "values": {"net_doping_per_cm3": [1e+18, 1e+19, 1e+20, 1e+21], "seebeck_coefficient_microvolt_per_K": {"300 K": [800, 602, 404, 211], "600 K": [854, 656, 458, 259], "900 K": [896, 698, 500, 302]}, "seebeck_coefficient_with_scattering_by_density_of_states_microvolt_per_K": {"300 K": [740, 542, 346, 176], "600 K": [869, 671, 473, 282], "900 K": [909, 710, 512, 315]}, "seebeck_coefficient_by_axis_microvolt_per_K": {"a": {"300 K": [829, 631, 432, 234], "600 K": [867, 669, 470, 270], "900 K": [904, 705, 507, 309]}, "c": {"300 K": [773, 575, 377, 185], "600 K": [838, 639, 441, 243], "900 K": [886, 687, 489, 292]}}, "conductivity_over_relaxation_time_1e18_per_ohm_m_s": {"300 K": [0.0034, 0.033, 0.33, 3.1], "600 K": [0.0023, 0.023, 0.23, 2.2], "900 K": [0.002, 0.02, 0.2, 1.9]}, "conductivity_over_relaxation_time_by_axis_1e18_per_ohm_m_s": {"a": {"300 K": [0.0025, 0.025, 0.25, 2.4], "600 K": [0.0019, 0.019, 0.19, 1.9], "900 K": [0.0018, 0.018, 0.18, 1.7]}, "c": {"300 K": [0.0051, 0.051, 0.51, 4.4], "600 K": [0.0029, 0.029, 0.29, 2.7], "900 K": [0.0024, 0.024, 0.24, 2.3]}}, "fermi_level_below_the_valence_band_top_eV": {"300 K": [-0.18, -0.12, -0.06, 0.01], "600 K": [-0.41, -0.29, -0.18, -0.05], "900 K": [-0.66, -0.48, -0.3, -0.12]}, "conductivity_mass_in_electron_masses": {"300 K": [8.4, 8.4, 8.5, 9.2], "600 K": [12, 12, 12, 13], "900 K": [14, 14, 14, 15]}, "seebeck_mass_in_electron_masses": {"300 K": [11, 11, 11, 11], "600 K": [8.2, 8.2, 8.2, 7.9], "900 K": [7.5, 7.5, 7.5, 7.5]}, "highest_power_factor_over_relaxation_time_1e10_W_per_m_K2_s": {"300 K": 14, "600 K": 15, "900 K": 18}, "doping_at_that_power_factor_per_cm3": {"300 K": 1e+21, "600 K": 1e+21, "900 K": 1e+21}, "seebeck_coefficient_at_that_power_factor_microvolt_per_K": {"300 K": 211, "600 K": 259, "900 K": 302}, "gap_of_these_bands_eV": 2.79}, "ground_state": {"method": "r²SCAN", "program": "dft", "energy_above_hull_meV_per_atom": 0, "magnetic_order": "none"}, "notes_on_the_results": {"notes": ["The holes are so heavy that they may hop rather than move in bands, which the calculation assumes.", "HSE06's levels were calculated at every k-point. A rough fit to them, from r²SCAN's bands, served only to choose the first of those k-points.", "The bands have a gap of 2.79 eV, against a gap of 1.22 eV in r²SCAN with spin–orbit coupling.", "Within 0.3 eV of their top, the valence bands have maxima at Γ (one valley), at the zone-boundary point k = (0, 0, 1.5) (one valley, shared by 2 bands, 0.05 eV lower), at a point near k = (0.36, 0.25, 0.28) (2 valleys, 0.20 eV lower) and at a point near k = (0, 0.04, 0.92) (2 valleys, 0.21 eV lower). Here k is in the reciprocal axes of the conventional cell. Valleys with a barrier of under 15 meV between them count as one. Where two bands cross, the interpolation can make the crossing look like a valley.", "The sums count the calculated bands' states within 1.2 eV of the band edges, with BoltzTraP2's limit on the Fermi function's argument (fd._FD_XMAX) set to 60. For the second set, our script finds the mean squared velocity at each energy in bins of 0.005 meV, on up to eight randomly shifted k-meshes.", "BoltzTraP2 interpolated the bands from 156 k-points that symmetry leaves distinct, and misses further points near the edges by about 1 meV. As a check, the sums were repeated with those further points in the interpolation, with other random shifts. That changes the given tables of Seebeck coefficients and conductivities by 1% or less, with a coefficient's size taken as at least 86 μV/K and at most 500.", "The highest power factor is sought among the dopings of 10¹⁷ to 10²¹ per cm³ that give the coefficient the carriers' own sign, and leave the Fermi level within 0.5 eV of the gap. At 300, 600 and 900 K it is still rising at one of those limits.", "The remaining notes are on the crystal's structure and ground state.", "Learned potentials relaxed some other structures of this formula and put them higher, and DFT didn't calculate them, so one may still be lower."]}, "run_times": {"this_property": ["r²SCAN+SOC single point with band energies, 6 runs (13 atoms, 4×4×4 k-mesh): from 10 s (bands at 10 k-points) to 40 s (bands at 114 k-points) on 16 vCPUs (AMD EPYC), summing to 95 s.", "Gaussian-process model of a hybrid's correction to the bands, 4 runs: 1 to 2 s each on 4 vCPUs (Intel Xeon), summing to 6 s.", "HSE06+SOC single point with band energies, 3 runs (13 atoms, 3×3×3 k-mesh, light settings): from 98 s (bands at 12 k-points) to 1.8 min (bands at 18 k-points) on 16 vCPUs (AMD EPYC), summing to 5.1 min.", "HSE06+SOC single point with band energies, 3 runs (13 atoms, 3×3×3 k-mesh, light settings): from 1.9 min (bands at 14 k-points) to 14 min (bands at 90 k-points) on 16 vCPUs (Intel Xeon), summing to 29 min.", "BoltzTraP2, band interpolation and Boltzmann transport, 2 runs (13 atoms, 15 bands): 30 s (156 irreducible k-points) and 32 s (188 irreducible k-points) on 4 vCPUs (AMD EPYC).", "BoltzTraP2, band interpolation and search for valleys (13 atoms, 15 bands, 156 irreducible k-points): 4 s on 4 vCPUs (AMD EPYC).", "Together these used 9.5 vCPU-hours."]}}